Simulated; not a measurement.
{"formula": "Sr3Ag4In4", "space_group": "Immm", "property": "Bader charges", "method": {"name": "r²SCAN, with Bader's analysis of the density", "program": "our DFT code", "known_error": "In our tests on over 100 crystals, our DFT code's and VASP's mean charges of an element differed by 0.01 e in the median, and by about 0.3 e at most, in perchlorates, where our DFT code's match a calculation with all the electrons."}, "notes": ["Sites are numbered by element in the order of the structure's list, and are given only where an element's atoms differ by 0.05 e or more.", "A Bader charge is not an oxidation state: in a salt it's usually smaller, and in an alloy it also counts how the atoms share the space.", "Our own script averages the atoms' charges, and gives any maximum of the density on a bond between two like atoms of a non-metal or metalloid to those atoms.", "Electrons between the atoms, as in an electride, count as an atom's unless the density has a maximum there."], "caution": "The crystal's structure or ground state is in some doubt; see the notes after the results.", "structure": {"cell": {"a": 4.327, "b": 4.708, "c": 29.553}, "sites": [["Sr", "2a", 0, 0, 0], ["Sr", "4j", 0.5, 0, 0.3517], ["Ag", "4i", 0, 0, 0.4527], ["Ag", "4j", 0.5, 0, 0.1899], ["In", "4i", 0, 0, 0.2525], ["In", "4j", 0.5, 0, 0.096]], "relaxed_in": "r²SCAN", "starting_structure": "a calculated one from the Alexandria database"}, "values": {"mean_charges_e": {"Sr": 1.39, "Ag": -0.8, "In": -0.25}, "charges_of_unlike_sites_e": {"In1": -0.02, "In2": -0.47}, "mean_basin_volumes_Å3": {"Sr": 21.2, "Ag": 29.6, "In": 29.8}}, "ground_state": {"method": "r²SCAN", "program": "our DFT code", "energy_above_hull_meV_per_atom": 63, "magnetic_order": "none"}, "notes_on_the_results": {"notes": ["The remaining notes are on the crystal's structure and ground state.", "Another structure of this formula, one from Alexandria in space group Immm too but with its atoms arranged differently, lies 21 meV per atom below the crystal."]}, "run_times": {"this_property": ["Our DFT code, r²SCAN single point with Bader charges (11 atoms, 288 k-points): 62 s on 4 vCPUs (Intel Xeon)."]}}